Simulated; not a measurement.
{"formula": "Pd2AgAu", "space_group": "R3m", "property": "band gap", "method": {"name": "HSE06, without phonons or spin–orbit coupling", "program": "dft", "known_error": "In our tests HSE06 closed several narrow gaps, of up to 0.3 eV, and an optical one of 0.75 eV. A zero can also be false where the real crystal has a lower symmetry."}, "values": {"band_gap_eV": 0.0, "band_gap_with_spin_orbit_eV": null}, "structure": {"cell": {"a": 2.834, "c": 27.779}, "sites": [["Pd", "3a", 0, 0, 0], ["Pd", "3a", 0, 0, 0.2528], ["Ag", "3a", 0, 0, 0.5038], ["Au", "3a", 0, 0, 0.7502]], "relaxed_in": "r²SCAN", "starting_structure": "a calculated one from the Materials Project"}, "ground_state": {"method": "r²SCAN", "program": "dft", "energy_above_hull_meV_per_atom": 55, "band_gap_eV": 0.0, "band_gap_with_spin_orbit_eV": 0.0, "magnetic_order": "none"}, "notes_on_the_results": {"notes": ["HSE06 with spin–orbit coupling wasn't run, since so plain a metal would have no gap with it either.", "The remaining notes are on the crystal's structure and ground state.", "The crystal lies 55 meV per atom above another structure of this formula, one built by analogy with a form of LiPd₂Au, in space group Imma."]}, "run_times": {"this_property": ["HSE06 single point with band energies (4 atoms, 256 k-points, bands at 6 k-points): 20 s on 16 vCPUs (AMD EPYC)."]}}